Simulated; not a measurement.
{"title": "H₂O(g) + H* → OH* + H₂(g), at a surface Ga atom on GaN(11-20)", "sort": "exchange with a surface group", "process": "epitaxy on GaN from the vapour, or its doping, pretreatment or contamination", "equation": "H₂O(g) + H* → OH* + H₂(g)", "surface": "GaN(11-20): the unreconstructed a-plane. It is clean but for the reacting site. The site is two bonded surface atoms (Ga and N), which each bear H. The step takes place at the first of those two atoms. In the equation, * marks a group on the surface.", "molecules": ["water"], "series": [{"series": "exchange with a surface group, as the reaction changes (crystal: GaN; face: (11-20); cover of the other sites: none; other atom's group: H; at a surface Ga atom)", "what_changes": "the reaction", "here": "H₂O(g) + H* → OH* + H₂(g)"}, {"series": "exchange with a surface group, as the face changes (reaction: H₂O(g) + H* → OH* + H₂(g); crystal: GaN; cover of the other sites: none; other atom's group: H; at a surface Ga atom)", "what_changes": "the face", "here": "(11-20)"}, {"series": "exchange with a surface group, as the crystal changes (reaction: H₂O(g) + H* → OH* + H₂(g); face: (11-20); cover of the other sites: none; other atom's group: H)", "what_changes": "the crystal", "here": "GaN, at a surface Ga atom"}], "method": {"slab": "The slab has 5 atomic layers, and was built at the bulk's r²SCAN+rVV10 lattice constants. Its lowest layer is held, as is the underside's ending of H. The top's reconstruction and cover were chosen, and weren't tested against others. For this record DFT relaxed all but the 32 held atoms of the slab's 98 (Ga₄₀N₄₀H₁₈), in a periodic cell of 11.01 by 10.35 Å at 90° (1.14 nm²) that is 27.5 Å high. Any DFT that went into making the slab beforehand, as for its lattice constants, was done in our DFT code, another plane-wave PAW code.", "dft": "Plane-wave PAW DFT in VASP 6.6.1, with a cutoff of 500 eV, a 2×2 mesh of k-points shifted from Γ by 0.5 and 0.5 of a step, Gaussian smearing of 0.02 eV and a dipole correction. Each gas is one molecule in a box, at the same cutoff. The PAW datasets are VASP's Ga_d, H_GW, N_GW_new and O_GW_new, whose projectors are applied in real space on slabs. Structures were converged on r²SCAN+rVV10's own forces, to 0.03 eV/Å unless a doubt says otherwise, by our optimiser, in which a learned potential only chooses the next point. Each energy is then a single point from a fresh start, with its total moment held at a whole number. Where a closed shell on a slab had orbitals that polarise easily, or a narrow gap, a start with opposed moments was tried too, and a triplet if that won, if the gap was narrow or, in r²SCAN+rVV10, if one atom had filled and empty levels close together. A molecule with a small gap was tried at other total moments. Other methods began from r²SCAN+rVV10's moments, and on a slab kept an open shell's total. The lowest state is given, and that search can miss a lower one. The values in HSE06-D3(BJ), rev-vdW-DF2 and RPBE are such single points on r²SCAN+rVV10's structures, and not those methods' own minima or saddles. RPBE has no dispersion term, so can put a state that dispersion binds, as it does a large adsorbed molecule, far too high. Short launches in RPBE start each run, seed its spins, and print the charges of r²SCAN+rVV10's orbitals, which they then hold still. Their energies and forces, of which VASP can warn, aren't used.", "search": "Paths were searched with the potential PET-MAD (PET-MAD-S 1.6, learned from r²SCAN without spin), with D3(BJ) added. From 1 choice of reacting atoms it relaxed 112 poses with the bonds half made, tried to climb from 18 of them to saddles, and drove the bonds from 10 other starts, and found 13 paths, repeats included. One of the lowest paths was then tried in DFT. Each saddle has a negative curvature in DFT, and was followed down on both sides. A lower path, or another reaction altogether, may exist. Any barrier between the gas and the path's start wasn't searched for in DFT.", "zero_point_terms": "They are harmonic, from the vibrations of 9 atoms at and around the reacting bonds, with all the others held. Each is for r²SCAN+rVV10's own states, and needn't suit a method whose value is between others. DFT's are from central differences of 0.03 Å, which soften the turning of an X–H, so that a free H₂'s or HF's reads up to about 200i cm⁻¹. "}, "known_errors": ["This sort of step hasn't been checked against measurements. Where 17 of our saddles' energies from the gas were set against experiments, mostly for small molecules on silicon and metals, r²SCAN+rVV10 was off by 0.38 eV on average (70% of their mean size), and too low in 16. On the same structures the error was 0.30 eV (55%) in rev-vdW-DF2, 0.28 eV (51%) in RPBE. These checks, and any counts of repeated searches, are from calculations in our DFT code, another code. On our DFT code's structures for 81 cases, VASP's barriers and energies differed from that code's by a mean 0.016 eV in r²SCAN+rVV10 (1.4% of their mean size), by 0.009 eV or less in HSE06-D3(BJ) and RPBE (under 1%), and by 0.031 eV in rev-vdW-DF2 (3%). In the 38 quickest of 64 cases that were repeated whole, r²SCAN+rVV10's values differed by a median 0.013 eV (1%). But three of those searches ended with another path or site, and had values up to fourfold, or 1.5 eV, apart.", "In 94 random steps of this kind, a second search with two to four times the tries found a path more than 0.1 eV lower, or one with no barrier, in 6, where barriers averaged 1.0 eV. Six slower ones hadn't ended, and neither search can find a mechanism that wasn't among its routes.", "In our DFT code, a finer k-mesh moved barriers and reaction energies by under 0.01 eV on average (under 1%), and by 0.17 eV at most.", "Energies are electronic ones, extrapolated to no smearing, with no zero-point, thermal or entropy terms and no spin–orbit coupling. They hold for this slab and coverage, and the slab's size wasn't varied for this case."], "doubts": ["Some of these results are doubtful; see the notes after them."], "reacting_bonds": {"site_and_mechanism": "the molecule's H atom bonds to the surface group's H atom, and the rest of the molecule stays on the surface", "bonds_to_form": ["H100–H97"], "bonds_to_break": ["O99–H100", "Ga10–H97"], "pairs_that_the_search_drew_together": ["O99–Ga10"]}, "outcome": "One saddle was found on the path.", "values": [{"quantity": "barrier", "definition": "The energy of the saddle less that of the adsorbed complex. The path itself starts 0.34 eV above the latter, and no barrier between those two was calculated.", "eV": {"r²SCAN+rVV10": 1.83, "HSE06-D3(BJ)": 1.9, "rev-vdW-DF2": 1.76, "RPBE": 1.69}, "agreement": "The slab's 3 methods with dispersion span 0.14 eV, or 8% of r²SCAN+rVV10's value.", "zero_point_term_to_add_eV": {"r²SCAN+rVV10": -0.12}}, {"quantity": "saddle's energy from the gas", "definition": "The energy of the saddle less that of the reactants apart. It's negative where the saddle lies below the gas's level.", "eV": {"r²SCAN+rVV10": 0.05, "HSE06-D3(BJ)": 0.22, "rev-vdW-DF2": 0.14, "RPBE": 0.6}, "agreement": "The slab's 3 methods with dispersion agree on the sign, and span 0.17 eV. RPBE, without dispersion, has the same sign as r²SCAN+rVV10.", "zero_point_term_to_add_eV": {"r²SCAN+rVV10": -0.01}}, {"quantity": "reverse barrier", "definition": "The energy of the saddle less that of the path's end.", "eV": {"r²SCAN+rVV10": 0.79, "HSE06-D3(BJ)": 0.83, "rev-vdW-DF2": 0.8, "RPBE": 0.82}, "agreement": "The slab's 3 methods with dispersion span 0.04 eV, or 5% of r²SCAN+rVV10's value.", "zero_point_term_to_add_eV": {"r²SCAN+rVV10": 0.01}}, {"quantity": "adsorption energy", "definition": "The energy of the adsorbed complex less that of the reactants apart. It's negative where the gas binds, before it reacts. Only places near the reacting sites were searched.", "eV": {"r²SCAN+rVV10": -1.78, "HSE06-D3(BJ)": -1.68, "rev-vdW-DF2": -1.61, "RPBE": -1.09}, "agreement": "The slab's 3 methods with dispersion agree on the sign, and span 0.17 eV, or 10% of r²SCAN+rVV10's value. RPBE, without dispersion, has the same sign as r²SCAN+rVV10.", "zero_point_term_to_add_eV": {"r²SCAN+rVV10": 0.11}}, {"quantity": "reaction energy", "definition": "The energy of the products apart less that of the reactants apart. It's negative where the step releases energy. The surface after was relaxed from this path's end, and may not be in its lowest form.", "eV": {"r²SCAN+rVV10": -0.58, "HSE06-D3(BJ)": -0.43, "rev-vdW-DF2": -0.57, "RPBE": -0.31}, "agreement": "The slab's 3 methods with dispersion agree on the sign, and span 0.15 eV, or 26% of r²SCAN+rVV10's value. RPBE, without dispersion, has the same sign as r²SCAN+rVV10.", "zero_point_term_to_add_eV": {"r²SCAN+rVV10": -0.11}}, {"quantity": "reaction energy before anything leaves", "definition": "The energy of the path's end less that of the reactants apart.", "eV": {"r²SCAN+rVV10": -0.74, "HSE06-D3(BJ)": -0.61, "rev-vdW-DF2": -0.66, "RPBE": -0.22}, "agreement": "The slab's 3 methods with dispersion agree on the sign, and span 0.13 eV, or 18% of r²SCAN+rVV10's value. RPBE, without dispersion, has the same sign as r²SCAN+rVV10.", "zero_point_term_to_add_eV": {"r²SCAN+rVV10": -0.02}}, {"quantity": "desorption energy of what leaves", "definition": "The energy of the products apart less that of the path's end. It includes the surface's relaxation afterwards, and no barrier to it was searched for.", "eV": {"r²SCAN+rVV10": 0.16, "HSE06-D3(BJ)": 0.18, "rev-vdW-DF2": 0.09, "RPBE": -0.08}, "agreement": "The slab's 3 methods with dispersion agree on the sign, and span 0.09 eV, or 56% of r²SCAN+rVV10's value. RPBE, without dispersion, has the opposite sign to r²SCAN+rVV10.", "zero_point_term_to_add_eV": {"r²SCAN+rVV10": -0.09}}], "rate_constants": {"about": "log₁₀ of rates in s⁻¹ over one saddle at one site, by harmonic transition-state theory. Each takes its method's energies, and r²SCAN+rVV10's quantum vibrations of the atoms that the zero-point terms cover, with those under 50 cm⁻¹ raised to that. The spread is that of the methods with dispersion. It isn't the whole error, since tunnelling, other paths, anharmonic motion and the other atoms' entropy are left out. None is given where a barrier is too low for the theory, or from a molecule that the method binds by under 3kT. They haven't been checked against measurements, and aren't rates of growth or etching.", "tables": [{"of": "From the gas over the saddle. It's for a free site and an ideal gas at 1 Torr, and holds while adsorbed molecules mostly desorb again. None is given where they would mostly fill the site.", "rates": [{"celsius": 700, "log10_per_second": {"r²SCAN+rVV10": 1.9, "HSE06-D3(BJ)": 1.0, "rev-vdW-DF2": 1.4, "RPBE": -1.0}, "spread_in_decades": 0.9}, {"celsius": 900, "log10_per_second": {"r²SCAN+rVV10": 2.0, "HSE06-D3(BJ)": 1.3, "rev-vdW-DF2": 1.6, "RPBE": -0.4}, "spread_in_decades": 0.7}, {"celsius": 1100, "log10_per_second": {"r²SCAN+rVV10": 2.1, "HSE06-D3(BJ)": 1.5, "rev-vdW-DF2": 1.8, "RPBE": 0.1}, "spread_in_decades": 0.6}]}, {"of": "From the adsorbed complex over the saddle. The molecule can desorb instead, so this doesn't rank gases by how readily they react.", "rates": [{"celsius": 700, "log10_per_second": {"r²SCAN+rVV10": 4.3, "HSE06-D3(BJ)": 3.9, "rev-vdW-DF2": 4.7, "RPBE": 5.0}, "spread_in_decades": 0.8}, {"celsius": 900, "log10_per_second": {"r²SCAN+rVV10": 5.9, "HSE06-D3(BJ)": 5.6, "rev-vdW-DF2": 6.2, "RPBE": 6.5}, "spread_in_decades": 0.6}, {"celsius": 1100, "log10_per_second": {"r²SCAN+rVV10": 7.0, "HSE06-D3(BJ)": 6.7, "rev-vdW-DF2": 7.3, "RPBE": 7.5}, "spread_in_decades": 0.6}]}]}, "notes": ["A separate search over sites and conformers found no product of this equation alone that lies more than 0.05 eV below this path's.", "HSE06-D3(BJ)'s exact exchange is on VASP's coarser grid (PRECFOCK = Fast). "], "states": {"about": "All of these are r²SCAN+rVV10's, unless a key names another method. An atom's number is its place in the cell, and a bonded neighbour is any atom within about 1.3 times the sum of the covalent radii, which at a saddle can be a mere contact. Energies count from the surface before the step, with any arriving gas far away. An imaginary wavenumber is from DFT's curvature along a direction that the optimiser's model gave, so its size is roughly a lower limit. Stiff vibrations are the harmonic ones above 1300 cm⁻¹, of the atoms around the reacting bonds alone. A slab's gap and edges are those of the whole thin slab at its k-points, surface states and underside included, so they aren't the material's own. Those points omit Γ, so they can overstate even the slab's gap, and serve only to compare states. Where a molecule has no bound empty level, its LUMO is a state of its box. The dipole is the whole cell's, and is positive where its positive end is on top. Bader's charges are from VASP's smooth valence density, in basins that critic2 found, and in tests lay up to 0.23 e from those of our DFT code (about 6% of Si's, and 10% of H's). ", "in_order": [{"state": "the surface before the step", "is": "a minimum", "lengths_Å": {"Ga10–H97": 1.54}, "stiff_vibrations_per_cm": [1998, 3440], "bonded_neighbours_Å": {"Ga10": "H97 1.54, N12 1.89, N24 2.00, N7 2.06", "H97": "Ga10 1.54"}, "bader_charges_e": {"Ga10": 1.45, "H97": -0.35}, "gap_eV": {"r²SCAN+rVV10": 2.67, "HSE06-D3(BJ)": 3.53}, "band_edges_from_the_vacuum_eV": {"r²SCAN+rVV10": {"highest_filled": -5.74, "lowest_empty": -3.07}, "HSE06-D3(BJ)": {"highest_filled": -6.19, "lowest_empty": -2.67}}, "dipole_e_Å": 0.07}, {"state": "the arriving gas", "is": "a molecule of H₂O", "lengths_Å": {"O99–H100": 0.96}, "stiff_vibrations_per_cm": [1631, 3777, 3881], "bonded_neighbours_Å": {"O99": "H101 0.96, H100 0.96", "H100": "O99 0.96"}, "bader_charges_e": {"O99": -1.24, "H100": 0.61}, "homo_lumo_gap_eV": {"r²SCAN+rVV10": 7.2, "HSE06-D3(BJ)": 7.96}}, {"state": "the adsorbed complex", "is": "a minimum off the path, the lowest that was found with the gas whole, which may lie at another site", "energy_eV": -1.78, "lengths_Å": {"O99–H100": 1.01, "O99–Ga5": 2.0, "H100–Ga5": 2.37}, "stiff_vibrations_per_cm": [1655, 1991, 2913, 2969, 3429], "bonded_neighbours_Å": {"Ga5": "N4 1.86, N7 1.92, N19 1.95, O99 2.00", "O99": "H101 1.01, H100 1.01, Ga5 2.00", "H100": "O99 1.01"}, "bader_charges_e": {"Ga5": 1.67, "O99": -1.33, "H100": 0.66, "sum over the atoms from the gas": 0.0}, "gap_eV": {"r²SCAN+rVV10": 2.65, "HSE06-D3(BJ)": 3.53}, "dipole_e_Å": 0.09, "other_bonds_since_the_reactants": "Ga5–O99 formed"}, {"state": "the path's start", "is": "a minimum", "energy_eV": -1.44, "lengths_Å": {"H100–H97": 5.0, "O99–H100": 0.97, "Ga10–H97": 1.55, "O99–Ga10": 3.94}, "other_bonds_since_the_reactants": "Ga13–O99 formed"}, {"state": "the saddle", "is": "a saddle", "energy_eV": 0.05, "lengths_Å": {"H100–H97": 0.98, "O99–H100": 1.33, "Ga10–H97": 1.85, "O99–Ga10": 2.96}, "angles_deg": {"O99–H100–H97": 168, "Ga10–H97–H100": 97}, "imaginary_wavenumber_per_cm": 905, "stiff_vibrations_per_cm": [1554, 1653, 3429, 3791], "bonded_neighbours_Å": {"Ga10": "N12 1.84, N24 1.96, N7 1.99, H97 1.85", "H97": "H100 0.98, Ga10 1.85", "O99": "H101 0.96, Ga13 1.98", "H100": "H97 0.98"}, "bader_charges_e": {"Ga10": 1.55, "H97": -0.37, "O99": -1.23, "H100": 0.39}, "gap_eV": {"r²SCAN+rVV10": 2.71, "HSE06-D3(BJ)": 3.57}, "dipole_e_Å": 0.28, "other_bonds_since_the_reactants": "Ga13–O99 formed"}, {"state": "the path's end", "is": "a minimum", "energy_eV": -0.74, "lengths_Å": {"H100–H97": 0.76, "O99–H100": 4.27, "Ga10–H97": 2.36, "O99–Ga10": 3.39}, "stiff_vibrations_per_cm": [3194, 3682, 4139], "bonded_neighbours_Å": {"Ga10": "N12 1.81, N24 1.90, N7 1.93", "H97": "H100 0.76", "O99": "H101 0.97, Ga13 1.85", "H100": "H97 0.76"}, "bader_charges_e": {"Ga10": 1.53, "H97": 0.02, "O99": -1.32, "H100": -0.01}, "gap_eV": {"r²SCAN+rVV10": 2.77, "HSE06-D3(BJ)": 3.64}, "dipole_e_Å": 0.01, "other_bonds_since_the_reactants": "Ga13–O99 formed"}, {"state": "the surface after the step", "is": "a minimum", "lengths_Å": {"O99–Ga10": 3.39}, "stiff_vibrations_per_cm": [3187, 3683], "bonded_neighbours_Å": {"Ga10": "N12 1.80, N24 1.90, N7 1.93", "O99": "H101 0.97, Ga13 1.85"}, "bader_charges_e": {"Ga10": 1.5, "O99": -1.32}, "gap_eV": {"r²SCAN+rVV10": 2.72, "HSE06-D3(BJ)": 3.59}, "band_edges_from_the_vacuum_eV": {"r²SCAN+rVV10": {"highest_filled": -6.09, "lowest_empty": -3.37}, "HSE06-D3(BJ)": {"highest_filled": -6.55, "lowest_empty": -2.96}}, "dipole_e_Å": -0.08, "other_bonds_since_the_reactants": "Ga13–O99 formed"}, {"state": "the leaving gas", "is": "a molecule of H₂", "lengths_Å": {"H100–H97": 0.74}, "stiff_vibrations_per_cm": [4377], "bonded_neighbours_Å": {"H97": "H100 0.74", "H100": "H97 0.74"}, "bader_charges_e": {"H97": 0.03, "H100": -0.03}, "homo_lumo_gap_eV": {"r²SCAN+rVV10": 10.86, "HSE06-D3(BJ)": 11.46}}]}, "structures": {"about": "Positions in Å of the reacting groups and the atoms that hold them, with the vacuum along +z. The slab is periodic in its plane, so two bonded atoms may be printed a cell apart. The minima and saddles are r²SCAN+rVV10's.", "the path's start": "N7 4.59 4.54 13.64; Ga10 6.51 5.27 13.84; N12 6.37 7.14 13.66; Ga13 4.66 7.86 13.58; N24 7.30 4.57 12.13; H97 7.10 4.64 15.13; O99 3.27 7.23 14.96; H100 3.28 7.81 15.73; H101 2.29 7.27 14.55", "the saddle": "N7 4.56 4.50 13.58; Ga10 6.35 5.37 13.67; N12 6.47 7.20 13.57; Ga13 4.71 7.84 13.68; N24 7.29 4.55 12.16; H97 6.11 5.39 15.50; O99 4.28 6.76 15.28; H100 5.36 6.01 15.52; H101 4.00 7.25 16.06", "the path's end": "N7 4.60 4.52 13.64; Ga10 6.33 5.37 13.49; N12 6.40 7.17 13.67; Ga13 4.60 7.82 13.76; N24 7.31 4.54 12.09; H97 7.17 3.95 15.17; O99 3.69 6.83 15.04; H100 7.34 4.64 15.44; H101 2.75 7.07 15.01"}, "notes_on_the_results": {"doubts": ["The OH ends on a neighbouring Ga atom, and on the group's own site it lies about 0.13 eV higher in r²SCAN+rVV10.", "In the adsorbed complex, from which the barrier counts, the gas is bonded to Ga5 and not to the reacting site. By the saddle that hold has given way to Ga13–O99, and the value includes that change."]}, "run_times": ["relaxations with the learned potential PET-MAD and D3(BJ) (98 atoms): 42 s on 8 vCPUs (AMD EPYC).", "search for the step's paths with the learned potential PET-MAD and D3(BJ), 2 runs (101 atoms): 2,287 to 2,372 s each on 16 vCPUs (AMD EPYC).", "r²SCAN+rVV10 relaxation in VASP, with the learned potential PET-MAD choosing the steps, 11 runs (98 to 101 atoms): 805 to 2,345 s each on 32 vCPUs (AMD EPYC, Intel Xeon).", "r²SCAN+rVV10 single point in VASP, after a rough start in RPBE, 14 runs (98 to 101 atoms): 469 to 1,180 s each on 32 vCPUs (AMD EPYC, Intel Xeon).", "r²SCAN+rVV10 relaxation of a molecule in VASP, with the learned potential PET-MAD choosing the steps, 2 runs (2 to 3 atoms): 63 to 133 s each on 8 vCPUs (AMD EPYC, Intel Xeon).", "r²SCAN+rVV10 single point of a molecule in VASP, after a rough start in RPBE, 2 runs (2 to 3 atoms): 81 to 155 s each on 8 vCPUs (AMD EPYC).", "r²SCAN+rVV10 search for saddles and their ends in VASP, with the learned potential PET-MAD choosing the steps (101 atoms): 10,187 s on 32 vCPUs (AMD EPYC).", "rev-vdW-DF2 single point of a molecule in VASP, after a rough start in RPBE, 2 runs (2 to 3 atoms): 34 to 42 s each on 8 vCPUs (AMD EPYC).", "RPBE single point of a molecule in VASP, after a rough start in RPBE, 2 runs (2 to 3 atoms): 22 to 24 s each on 8 vCPUs (AMD EPYC).", "HSE06-D3(BJ) single point of a molecule in VASP, after a rough start in RPBE, 2 runs (2 to 3 atoms): 27 to 37 s each on 8 vCPUs (AMD EPYC).", "rev-vdW-DF2 single point in VASP, after a rough start in RPBE, 5 runs (98 to 101 atoms): 325 to 585 s each on 32 vCPUs (AMD EPYC).", "RPBE single point in VASP, after a rough start in RPBE, 5 runs (98 to 101 atoms): 276 to 1,233 s each on 32 vCPUs (AMD EPYC, Intel Xeon).", "HSE06-D3(BJ) single point in VASP, after a rough start in RPBE, 5 runs (98 to 101 atoms): 2,330 to 9,009 s each on 32 vCPUs (AMD EPYC, Intel Xeon).", "r²SCAN+rVV10 force constants by finite differences in VASP, 5 runs (98 to 101 atoms): 5,581 to 17,203 s each on 32 vCPUs (AMD EPYC, Intel Xeon).", "r²SCAN+rVV10 force constants by finite differences in VASP, 2 runs (2 to 3 atoms): 254 to 594 s each on 8 vCPUs (AMD EPYC).", "search for the lowest product with the learned potential PET-MAD and D3(BJ), 2 runs (101 atoms): 183 to 445 s each on 16 vCPUs (AMD EPYC, Intel Xeon)."]}